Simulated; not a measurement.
{"formula": "Ba6Sb2PBr3", "space_group": "C2/m", "property": "Mössbauer parameters", "of": {"nucleus": "121Sb"}, "method": {"name": "r²SCAN+rVV10", "program": "dft", "known_error": "In our tests its isomer shifts missed 16 measured ones by 0.5 mm/s on average, and its quadrupole couplings missed 83 measured ones of various elements, three of them Sb's, by 10% in the median."}, "notes": ["The parameters are for atoms at rest. Velocities are for the γ ray of 37.13 keV. The coupling is eQVzz, for the ground level's tabulated quadrupole moment Q of −543 mb (Stone, IAEA, INDC(NDS)-0833, 2021).", "The isomer shift is against InSb, from the density at the nucleus by a straight line that is fitted to the measured shifts of 16 sites. In our tests that line put InSb itself at +0.47 mm/s, and not at zero. How well it ranks similar crystals hasn't been tested.", "Spin–orbit coupling is left out, which can move the gradients at and beside Sb. In our tests it moved some heavy elements' by next to nothing, and Bi's in Bi₂Se₃ by over half.", "The remaining notes are on the crystal's structure and ground state.", "Without spin–orbit coupling, a narrow gap in r²SCAN+rVV10 of a compound of Sb, Te, Hg or Tl can be too wide as well as too narrow."], "values": {"sites": {"Sb": {"isomer_shift_mm_per_s": 1.17, "quadrupole_coupling_mm_per_s": -2.37, "Vzz_1e21_V_per_m2": 5.4, "asymmetry": 0.02, "Vzz_axis": "at 59° to its shortest bond (to Ba)"}}}, "structure": {"cell": {"a": 8.479, "b": 14.684, "c": 8.234, "beta": 110.12}, "sites": [["Ba", "4i", 0.2414, 0, 0.7744], ["Ba", "8j", 0.2349, 0.1586, 0.2287], ["Sb", "4g", 0, 0.333, 0], ["P", "2a", 0, 0, 0], ["Br", "2d", 0, 0.5, 0.5], ["Br", "4h", 0, 0.1668, 0.5]], "relaxed_in": "r²SCAN+rVV10", "starting_structure": "a calculated one from the Alexandria database"}, "ground_state": {"method": "r²SCAN+rVV10", "program": "dft", "energy_above_hull_meV_per_atom": 27, "magnetic_order": "none"}, "notes_on_the_results": {"notes": ["By Löwdin's projections, Sb's valence shell holds 1.51 s and 4.04 p electrons, of which the p orbital along the axis of Vzz holds 1.36 electrons, and the two across it 1.34 each on average. These counts move charge from anions to cations, so they compare only between sites with like neighbours, and to about 0.03 electron. In our tests an imbalance of under 0.2 electron followed the gradient poorly. In a few test crystals an s electron was worth about −19 mm/s of shift, and a p electron +1."]}, "run_times": {"this_property": ["r²SCAN+rVV10 single point with electric field gradients (12 atoms, 100 k-points): 19 s on 16 vCPUs (Intel Xeon).", "r²SCAN+rVV10 single point (12 atoms, 100 k-points): 20 s on 16 vCPUs (Intel Xeon).", "Together these used 10 vCPU-minutes."]}}